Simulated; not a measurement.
{"formula": "RbVCl3", "space_group": "P6_3/mmc", "property": "band gap and magnetic moments under pressure", "method": {"name": "r²SCAN+U+rVV10 (U = 1 eV on V), from cells of slightly less and more volume with the shape and atoms relaxed, at 0 K", "program": "dft", "known_error": "In our tests of r²SCAN on nine mostly stiff crystals without moments, the gap's dE/d ln V was on average 1.0 eV from the measured one and its dE/dP 7 meV per GPa, though a soft crystal's error per GPa can be many times that, and those tests say nothing of a magnet's slopes."}, "notes": ["The remaining notes are on the crystal's structure and ground state.", "In our tests on five chlorides and bromides, the gap in r²SCAN with a U was up to 1.5 eV too narrow.", "r²SCAN+U+rVV10 can choose the wrong magnetic order, or give one to a crystal that really has none."], "caution": "Some of these results are doubtful; see the notes after them.", "values": {"gap_slope_with_pressure_meV_per_GPa": -15.4, "gap_slope_with_log_volume_eV": 0.35, "least_direct_gap_slope_with_log_volume_eV": 0.38, "log_moment_slope_with_log_volume": 0.1, "hydrostatic_bulk_modulus_GPa": 23.0}, "structure": {"cell": {"a": 6.988, "c": 5.953}, "sites": [["Rb", "2c", "1/3", "2/3", 0.25], ["V", "2a", 0, 0, 0], ["Cl", "6h", 0.8361, 0.6722, 0.25]], "relaxed_in": "r²SCAN+U+rVV10 (U = 1 eV on V)", "starting_structure": "a measured one from the Crystallography Open Database"}, "ground_state": {"method": "r²SCAN+U+rVV10", "program": "dft", "energy_above_hull_meV_per_atom": 0, "band_gap_eV": 3.34, "magnetic_order": "antiferromagnetic"}, "notes_on_the_results": {"notes": ["With 2% less and more volume (steps of 0.02 in ln V), and the shape and atoms relaxed, in the same magnetic order, the pressure changes by +0.49 and −0.43 GPa, which is a bulk modulus of 23.0 GPa. Each 1% of volume changes a by 0.35% and c by 0.30%.", "The r²SCAN+U+rVV10 gap changes by −7 meV when squeezed and by +7 meV when stretched, so dE/d ln V is 0.35 eV and dE/dP is −15.4 meV per GPa.", "The least direct gap changes by −8 meV when squeezed and by +7 meV when stretched, so its dE/d ln V is 0.38 eV and its dE/dP is −16.8 meV per GPa.", "The integral of the spin density's size, which is 0.60 μB per atom, changes by −0.21% when squeezed and by +0.20% when stretched, so d ln m/d ln V is 0.10.", "A slope of under 1 eV in the volume is within the method's error, so even its sign is unsure."]}, "run_times": {"this_property": ["r²SCAN+U+rVV10 relaxation in a fixed cell, 6 runs (20 atoms, 80 k-points, spin-polarised): from 17 s (1 step) to 28 s (3 steps) on 16 vCPUs (AMD EPYC), summing to 2.2 min.", "r²SCAN+U+rVV10 single point with band energies, 3 runs (20 atoms, 80 k-points, spin-polarised): from 16 s (bands at 29 k-points) to 20 s (bands at 26 k-points) on 16 vCPUs (AMD EPYC), summing to 56 s.", "Together these used 50 vCPU-minutes."]}}